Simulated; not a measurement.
{"formula": "TiRh4Zn2Si", "space_group": "P4/mmm", "property": "Bader charges", "method": {"name": "r²SCAN, with Bader's analysis of the density", "program": "our DFT code", "known_error": "In our tests on over 100 crystals, our DFT code's and VASP's mean charges of an element differed by 0.01 e in the median, and by about 0.3 e at most, in perchlorates, where our DFT code's match a calculation with all the electrons."}, "notes": ["Sites are numbered by element in the order of the structure's list, and are given only where an element's atoms differ by 0.05 e or more.", "A Bader charge is not an oxidation state: in a salt it's usually smaller, and in an alloy it also counts how the atoms share the space.", "Our own script averages the atoms' charges, and gives any maximum of the density on a bond between two like atoms of a non-metal or metalloid to those atoms.", "Electrons between the atoms, as in an electride, count as an atom's unless the density has a maximum there."], "values": {"mean_charges_e": {"Ti": 1.54, "Rh": -0.77, "Zn": 0.41, "Si": 0.72}, "charges_of_unlike_sites_e": {"Zn1": 0.5, "Zn2": 0.33}, "mean_basin_volumes_Å3": {"Ti": 9.0, "Rh": 16.5, "Zn": 10.4, "Si": 10.7}}, "structure": {"cell": {"a": 4.176, "c": 6.096}, "sites": [["Ti", "1a", 0, 0, 0], ["Rh", "4i", 0, 0.5, 0.2621], ["Zn", "1b", 0, 0, 0.5], ["Zn", "1c", 0.5, 0.5, 0], ["Si", "1d", 0.5, 0.5, 0.5]], "relaxed_in": "r²SCAN", "starting_structure": "a calculated one from the Open Quantum Materials Database"}, "ground_state": {"method": "r²SCAN", "program": "our DFT code", "energy_above_hull_meV_per_atom": 0, "magnetic_order": "none"}, "run_times": {"this_property": ["Our DFT code, r²SCAN single point with Bader charges (8 atoms, 810 k-points): 21 s on 4 vCPUs (AMD EPYC)."]}}